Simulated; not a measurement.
{"formula": "TlAcTe2", "space_group": "R-3m", "property": "Bader charges", "method": {"name": "r²SCAN+rVV10, with Bader's analysis of the density", "program": "our DFT code", "known_error": "In our tests on over 100 crystals, our DFT code's and VASP's mean charges of an element differed by 0.01 e in the median, and by about 0.3 e at most, in perchlorates, where our DFT code's match a calculation with all the electrons."}, "notes": ["A Bader charge is not an oxidation state: in a salt it's usually smaller, and in an alloy it also counts how the atoms share the space.", "Our own script averages the atoms' charges, and gives any maximum of the density on a bond between two like atoms of a non-metal or metalloid to those atoms.", "The values leave out spin–orbit coupling.", "The remaining notes are on the crystal's structure and ground state.", "The gap in r²SCAN+rVV10 is typically 20 to 30% too narrow, by our tests."], "values": {"mean_charges_e": {"Tl": 0.49, "Ac": 1.9, "Te": -1.19}, "mean_basin_volumes_Å3": {"Tl": 33.5, "Ac": 27.8, "Te": 48.8}}, "structure": {"cell": {"a": 4.782, "c": 24.068}, "sites": [["Tl", "3a", 0, 0, 0], ["Ac", "3b", 0, 0, 0.5], ["Te", "6c", 0, 0, 0.2443]], "relaxed_in": "r²SCAN+rVV10", "starting_structure": "a calculated one from the Alexandria database"}, "ground_state": {"method": "r²SCAN+rVV10", "program": "our DFT code", "energy_above_hull_meV_per_atom": 23, "magnetic_order": "none"}, "run_times": {"this_property": ["Our DFT code, r²SCAN+rVV10 single point with Bader charges (4 atoms, 256 k-points): 28 s on 4 vCPUs (Intel Xeon)."]}}